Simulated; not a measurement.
{"material": "YGe on GaAs(001)", "family": "metallic compounds on III–V and II–VI semiconductors", "design": {"semiconductor": "GaAs", "face": "(001)", "contact": "YGe"}, "name": "YGe on GaAs(001)", "semiconductor": "GaAs", "semiconductor_face": "(001)", "contact": "YGe", "contact_structure": "CrB type", "contact_space_group": "Cmcm", "spin": "none, so any magnetic order is left out", "terminating_element": null, "segregated_element": null, "method": "Periodic cells of alternating semiconductor and contact, each with two interfaces and its own orientation of the contact, which takes the strain. The learned potential PET-MAD chose each cell's endings and arrangement. Our DFT code then relaxed all but the semiconductor's middle in r²SCAN (PAW, 480 eV). A barrier joins r²SCAN's Fermi level to the bulk's HSE06 band edges through the electrostatic potential in that middle, with spin–orbit coupling in the valence edge. It and the interface energy are means of the cell's two interfaces. The interface energy is against the bulk semiconductor and the strained contact, whose strain energy is the learned potential's, at the chemical potentials given, and against the pure element for any added atoms. A relaxation has settled once its forces are under 0.12 eV/Å and the next step promises under 0.03 eV, or once they are under 0.35 eV/Å and two steps have gained under 0.03 eV.", "check_against_measurements": {"summary": "This method failed its comparison with measurements on such contacts. Against 47 published barriers of cleanly laid contacts on III–V crystals, nearly all pure metals and two on an antimony-covered face, it was 0.30 eV off (root mean square), and 0.19 eV too low on average. The difference between two contacts on one crystal was 0.22 eV off, which is worse than the 0.17 eV of predicting none, though the difference between two semiconductors under one metal did beat that. These compounds, the ordered alloys and interface energies are unchecked. So these values are this method's, and aren't known to be a real contact's.", "properties": {}}, "notes": ["arsenic's chemical potential is against its layers as r²SCAN relaxed them, which lie much further apart than in grey arsenic", "every interface is clean and at 0 K; the search lets the outer 3 to 4 Å of each crystal mix, which for a reactive metal can take up most or all of the contact, as that may be only 11 Å thick", "the search is short and can miss the lowest arrangement, and the barriers have no image lowering or band bending", "the k-mesh is shifted to leave out the zone's centre, so states at a band's very edge aren't sampled; a negative barrier means that the Fermi level lies in the band, and its size is rough", "VASP supplied the band edges' small steps from the k-mesh to the true extrema, and the spin–orbit shift"], "caution": "Some of these results are doubtful; see the notes after them.", "electron_barrier_eV": 0.48, "hole_barrier_eV": 0.74, "hse06_band_gap_eV": 1.23, "interface_energy_J_per_m2": -1.09, "values_are": "means over the cells", "cells_without_a_result": 0, "barrier_standard_error_eV": 0.27, "barrier_standard_error_is": "from these cells' scatter", "chemical_potentials_against_the_elements_eV": {"Ga": -0.45, "As": -0.45, "Y": -1.0, "Ge": -1.0}, "cells": [{"contact_face": "(010)", "contact_strains_percent": [1.4, -6.5], "area_angstrom2": 64.3, "formula": "As36Ga32Ge16Y27", "electron_barrier_eV": 0.76, "hole_barrier_eV": 0.47, "interface_energy_J_per_m2": -1.12, "rough_electron_barriers_at_the_semiconductors_upper_and_lower_faces_from_the_field_in_its_middle_eV": [0.9, 0.61], "k_mesh": [4, 4, 1], "largest_force_eV_per_angstrom": 0.129, "relaxation_settled": true, "thickest_mixed_layer_angstrom": 2.9, "contact_atoms": 43, "contact_atoms_over_3.6_angstrom_from_the_semiconductors": 24, "structure_from_the_learned_potential": {"lattice_angstrom": [[8.019, 0.0, 0.0], [0.0, 8.019, 0.0], [-4.027, -0.009, 39.558]], "species": ["Ge", "Ge", "Ge", "Ge", "Y", "Y", "Y", "Y", "Y", "Y", "Y", "Y", "As", "As", "As", "As", "Ga", "Ga", "Ga", "Ga", "Y", "Y", "As", "As", "As", "As", "Ga", "Ga", "Ga", "Ga", "As", "As", "As", "As", "Ga", "Ga", "Ga", "Ga", "As", "As", "As", "As", "Ga", "Ga", "Ga", "Ga", "As", "As", "As", "As", "Ga", "Ga", "Ga", "Ga", "As", "As", "As", "As", "Ga", "Ga", "Ga", "Ga", "As", "As", "As", "As", "Ga", "Ga", "Ga", "Ga", "As", "As", "As", "As", "Y", "Ga", "Ga", "Ga", "Ga", "As", "As", "As", "As", "Y", "Y", "Y", "Y", "Y", "Y", "Y", "Y", "Ge", "Ge", "Ge", "Ge", "Ge", "Ge", "Ge", "Ge", "Y", "Y", "Y", "Y", "Y", "Y", "Y", "Y", "Ge", "Ge", "Ge", "Ge"], "cartesian_positions_angstrom": [[2.038, 6.027, -16.07], [2.083, 2.017, -16.066], [6.092, 6.027, -16.067], [6.048, 2.017, -16.071], [0.059, 8.052, -15.488], [4.068, 4.041, -15.488], [0.059, 4.001, -15.485], [4.068, 8.012, -15.486], [6.017, 2.019, -13.027], [2.007, 6.029, -13.025], [6.129, 6.027, -12.972], [2.119, 2.017, -12.97], [4.064, 4.117, -12.567], [0.053, 0.107, -12.567], [4.066, 7.939, -12.559], [0.056, 3.93, -12.559], [5.187, 1.994, -10.173], [1.181, 6.004, -10.17], [6.782, 6.004, -10.046], [2.769, 1.995, -10.043], [3.984, 6.013, -9.987], [7.99, 2.004, -9.986], [6.01, 0.008, -8.601], [2.0, 4.018, -8.6], [6.009, 3.992, -8.597], [1.999, 8.002, -8.596], [8.014, 4.045, -7.1], [4.005, 0.036, -7.1], [8.012, 7.976, -7.098], [4.003, 3.966, -7.098], [4.011, 6.011, -5.695], [4.01, 2.001, -5.664], [8.02, 6.01, -5.664], [8.02, 2.002, -5.695], [6.015, 2.005, -4.253], [6.015, 6.015, -4.253], [2.005, 2.005, -4.253], [2.005, 6.015, -4.253], [6.015, 4.01, -2.835], [6.015, 0.0, -2.835], [2.005, 4.01, -2.835], [2.005, 0.0, -2.835], [0.0, 0.0, -1.418], [0.0, 4.01, -1.418], [4.01, 0.0, -1.418], [4.01, 4.01, -1.418], [0.0, 2.005, 0.0], [0.0, 6.015, 0.0], [4.01, 2.005, 0.0], [4.01, 6.015, 0.0], [2.005, 6.015, 1.418], [2.005, 2.005, 1.418], [6.015, 6.015, 1.418], [6.015, 2.005, 1.418], [2.005, 0.0, 2.835], [2.005, 4.01, 2.835], [6.015, 0.0, 2.835], [6.015, 4.01, 2.835], [4.01, 4.01, 4.253], [4.01, 0.0, 4.253], [8.019, 4.01, 4.253], [8.019, 0.0, 4.253], [4.009, 6.014, 5.658], [4.008, 2.004, 5.676], [8.02, 6.014, 5.668], [8.017, 2.004, 5.698], [1.999, 6.016, 7.076], [6.019, 6.017, 7.075], [2.026, 2.009, 7.117], [5.989, 2.007, 7.12], [5.995, 4.034, 8.566], [5.996, 7.999, 8.567], [2.013, 8.003, 8.568], [2.017, 4.03, 8.572], [3.976, 6.018, 9.95], [8.008, 3.996, 10.06], [8.009, 0.039, 10.061], [4.014, 3.225, 10.102], [4.009, 0.788, 10.097], [2.1, 6.025, 12.599], [5.991, 6.026, 12.608], [6.069, 2.016, 12.826], [2.018, 2.017, 12.832], [0.035, 8.027, 12.957], [0.035, 4.024, 12.959], [4.045, 0.05, 13.032], [4.046, 3.984, 13.038], [2.045, 6.019, 15.548], [6.057, 6.02, 15.55], [2.042, 2.009, 15.64], [6.062, 2.01, 15.639], [0.038, 4.032, 16.18], [0.039, 8.008, 16.182], [4.048, 4.028, 16.195], [4.049, 8.012, 16.196], [6.069, 4.025, 18.016], [6.069, 8.014, 18.016], [2.059, 4.025, 18.015], [2.059, 8.013, 18.014], [4.065, 2.009, 18.648], [4.064, 6.019, 18.645], [0.055, 2.009, 18.644], [0.055, 6.018, 18.642], [6.069, 4.013, 21.031], [6.068, 8.02, 21.031], [2.059, 4.011, 21.03], [2.059, 8.023, 21.03], [4.065, 2.007, 21.641], [4.06, 6.016, 21.663], [0.051, 2.007, 21.658], [0.056, 6.017, 21.642]]}, "structure_relaxed_in_r2scan": {"lattice_angstrom": [[8.019, 0.0, 0.0], [0.0, 8.019, 0.0], [-3.881, 0.002, 39.681]], "species": ["Ge", "Ge", "Ge", "Ge", "Y", "Y", "Y", "Y", "Y", "Y", "Y", "Y", "As", "As", "As", "As", "Ga", "Ga", "Ga", "Ga", "Y", "Y", "As", "As", "As", "As", "Ga", "Ga", "Ga", "Ga", "As", "As", "As", "As", "Ga", "Ga", "Ga", "Ga", "As", "As", "As", "As", "Ga", "Ga", "Ga", "Ga", "As", "As", "As", "As", "Ga", "Ga", "Ga", "Ga", "As", "As", "As", "As", "Ga", "Ga", "Ga", "Ga", "As", "As", "As", "As", "Ga", "Ga", "Ga", "Ga", "As", "As", "As", "As", "Y", "Ga", "Ga", "Ga", "Ga", "As", "As", "As", "As", "Y", "Y", "Y", "Y", "Y", "Y", "Y", "Y", "Ge", "Ge", "Ge", "Ge", "Ge", "Ge", "Ge", "Ge", "Y", "Y", "Y", "Y", "Y", "Y", "Y", "Y", "Ge", "Ge", "Ge", "Ge"], "cartesian_positions_angstrom": [[2.012, 6.019, -16.096], [2.054, 2.009, -16.087], [6.058, 6.019, -16.105], [6.018, 2.009, -16.112], [0.014, 8.041, -15.577], [4.021, 4.029, -15.561], [0.014, 3.997, -15.577], [4.022, 8.01, -15.561], [5.989, 2.009, -13.004], [1.976, 6.019, -13.005], [6.088, 6.019, -13.005], [2.076, 2.009, -13.002], [4.03, 4.094, -12.642], [0.019, 0.084, -12.653], [4.03, 7.943, -12.643], [0.019, 3.934, -12.654], [5.231, 2.003, -10.1], [1.222, 6.013, -10.098], [6.824, 6.013, -10.108], [2.814, 2.003, -10.107], [4.026, 6.014, -10.058], [8.035, 2.004, -10.054], [6.02, -0.003, -8.593], [2.01, 4.006, -8.592], [6.02, 4.011, -8.593], [2.011, 8.02, -8.593], [8.023, 4.025, -7.095], [4.013, 0.016, -7.095], [8.023, 8.003, -7.096], [4.013, 3.993, -7.096], [4.011, 6.014, -5.677], [4.011, 2.005, -5.674], [8.02, 6.014, -5.674], [8.02, 2.004, -5.677], [6.015, 2.005, -4.253], [6.015, 6.015, -4.253], [2.005, 2.005, -4.253], [2.005, 6.015, -4.253], [6.015, 4.01, -2.835], [6.015, 0.0, -2.835], [2.005, 4.01, -2.835], [2.005, 0.0, -2.835], [0.0, 0.0, -1.418], [0.0, 4.01, -1.418], [4.01, 0.0, -1.418], [4.01, 4.01, -1.418], [0.0, 2.005, 0.0], [0.0, 6.015, 0.0], [4.01, 2.005, 0.0], [4.01, 6.015, 0.0], [2.005, 6.015, 1.418], [2.005, 2.005, 1.418], [6.015, 6.015, 1.418], [6.015, 2.005, 1.418], [2.005, 0.0, 2.835], [2.005, 4.01, 2.835], [6.015, 0.0, 2.835], [6.015, 4.01, 2.835], [4.01, 4.01, 4.253], [4.01, 0.0, 4.253], [8.019, 4.01, 4.253], [8.019, 0.0, 4.253], [4.013, 6.015, 5.646], [4.012, 2.005, 5.67], [8.024, 6.015, 5.666], [8.022, 2.005, 5.683], [2.013, 6.015, 7.067], [6.017, 6.015, 7.065], [2.022, 2.006, 7.1], [6.004, 2.006, 7.1], [5.976, 4.027, 8.541], [5.977, 8.003, 8.541], [2.048, 8.005, 8.542], [2.049, 4.025, 8.543], [4.007, 6.018, 10.056], [8.019, 4.002, 10.005], [8.018, 0.02, 10.006], [4.014, 3.227, 10.112], [4.014, 0.789, 10.107], [2.094, 6.024, 12.722], [6.006, 6.024, 12.716], [6.08, 2.014, 12.923], [2.019, 2.014, 12.936], [0.04, 8.037, 12.896], [0.041, 4.012, 12.895], [4.051, 0.056, 13.057], [4.051, 3.973, 13.06], [2.036, 6.023, 15.664], [6.07, 6.023, 15.659], [2.033, 2.013, 15.745], [6.074, 2.013, 15.735], [0.043, 4.036, 16.334], [0.042, 8.01, 16.334], [4.059, 4.03, 16.194], [4.058, 8.016, 16.194], [6.047, 4.029, 18.137], [6.047, 8.018, 18.137], [2.02, 4.031, 18.149], [2.02, 8.016, 18.148], [4.034, 2.014, 18.684], [4.037, 6.023, 18.68], [0.029, 2.014, 18.736], [0.026, 6.023, 18.743], [6.046, 4.014, 21.118], [6.046, 8.032, 21.118], [2.046, 4.022, 21.114], [2.046, 8.023, 21.114], [4.023, 2.013, 21.653], [4.033, 6.023, 21.637], [0.028, 2.013, 21.675], [0.019, 6.023, 21.703]]}}, {"contact_face": "(010)", "contact_strains_percent": [1.4, -6.5], "area_angstrom2": 80.4, "formula": "As45Ga40Ge20Y34", "electron_barrier_eV": 0.21, "hole_barrier_eV": 1.02, "interface_energy_J_per_m2": -1.07, "k_mesh": [4, 4, 1], "largest_force_eV_per_angstrom": 0.097, "relaxation_settled": true, "thickest_mixed_layer_angstrom": 2.9, "contact_atoms": 54, "contact_atoms_over_3.6_angstrom_from_the_semiconductors": 30, "structure_from_the_learned_potential": {"lattice_angstrom": [[4.01, 8.019, 0.0], [-8.019, 4.01, 0.0], [-4.651, 1.464, 39.422]], "species": ["Ge", "Ge", "Ge", "Ge", "Ge", "Y", "Y", "Y", "Y", "Y", "Y", "Y", "Y", "Y", "Y", "As", "As", "As", "As", "As", "Ga", "Y", "Ga", "Ga", "Ga", "Ga", "Y", "As", "As", "As", "As", "As", "Ga", "Ga", "Ga", "Ga", "Ga", "As", "As", "As", "As", "As", "Ga", "Ga", "Ga", "Ga", "Ga", "As", "As", "As", "As", "As", "Ga", "Ga", "Ga", "Ga", "Ga", "As", "As", "As", "As", "As", "Ga", "Ga", "Ga", "Ga", "Ga", "As", "As", "As", "As", "As", "Ga", "Ga", "Ga", "Ga", "Ga", "As", "As", "As", "As", "As", "Ga", "Ga", "Ga", "Ga", "Ga", "As", "As", "As", "As", "As", "Y", "Ga", "Y", "Ga", "Ga", "Ga", "Ga", "Y", "As", "As", "As", "As", "Y", "Y", "Y", "As", "Y", "Y", "Y", "Y", "Y", "Y", "Ge", "Ge", "Ge", "Ge", "Ge", "Ge", "Ge", "Ge", "Ge", "Ge", "Y", "Y", "Y", "Y", "Y", "Y", "Y", "Y", "Y", "Y", "Ge", "Ge", "Ge", "Ge", "Ge"], "cartesian_positions_angstrom": [[-5.332, 6.718, -16.165], [-2.137, 9.119, -16.149], [-0.514, 0.303, -16.125], [0.265, 5.902, -16.135], [-2.917, 3.52, -16.099], [0.674, 8.716, -15.63], [-4.944, 9.519, -15.59], [-5.719, 3.909, -15.595], [-0.131, 3.105, -15.557], [-2.527, 6.314, -15.526], [-5.392, 6.703, -13.195], [3.473, 8.282, -13.14], [-2.074, 9.186, -13.097], [-2.919, 3.494, -12.919], [0.247, 5.895, -12.907], [0.708, 8.672, -12.826], [-4.944, 9.505, -12.698], [-5.726, 3.946, -12.7], [-0.133, 3.059, -12.665], [-2.553, 6.411, -12.519], [-5.114, 5.478, -10.458], [-4.02, 8.218, -10.317], [-3.005, 1.912, -10.297], [-1.55, 9.897, -10.202], [1.095, 6.007, -10.04], [-2.582, 5.72, -9.831], [0.058, 2.334, -9.886], [2.015, 8.039, -8.828], [-6.0, 3.9, -8.705], [-1.929, 3.844, -8.48], [-1.951, 7.865, -8.497], [1.909, 4.088, -8.449], [-4.02, 12.018, -7.217], [0.12, 8.039, -7.162], [-4.058, 3.964, -7.144], [-3.987, 7.992, -7.03], [-0.03, 4.089, -6.928], [-4.013, 1.991, -5.703], [-4.02, 5.962, -5.687], [-4.012, 10.052, -5.711], [0.001, 1.971, -5.696], [0.016, 6.104, -5.635], [2.005, 6.015, -4.253], [-2.005, 2.005, -4.253], [-2.005, 6.015, -4.253], [-2.005, 10.024, -4.253], [-6.015, 6.015, -4.253], [2.005, 8.019, -2.835], [-2.005, 4.01, -2.835], [-2.005, 8.019, -2.835], [-6.015, 4.01, -2.835], [2.005, 4.01, -2.835], [-4.01, 8.019, -1.418], [4.01, 8.019, -1.418], [0.0, 4.01, -1.418], [0.0, 8.019, -1.418], [-4.01, 4.01, -1.418], [-4.01, 10.024, 0.0], [0.0, 2.005, 0.0], [0.0, 6.015, 0.0], [-4.01, 2.005, 0.0], [-4.01, 6.015, 0.0], [-2.005, 6.015, 1.418], [-2.005, 10.024, 1.418], [-6.015, 6.015, 1.418], [2.005, 6.015, 1.418], [-2.005, 2.005, 1.418], [-2.005, 8.019, 2.835], [-6.015, 4.01, 2.835], [2.005, 4.01, 2.835], [2.005, 8.019, 2.835], [-2.005, 4.01, 2.835], [0.0, 4.01, 4.253], [0.0, 8.019, 4.253], [-4.01, 4.01, 4.253], [-4.01, 8.019, 4.253], [0.0, 0.0, 4.253], [0.034, 6.024, 5.691], [-4.025, 1.991, 5.718], [-4.024, 6.012, 5.68], [-4.017, 10.045, 5.666], [-0.005, 1.984, 5.718], [-1.977, 6.043, 7.035], [-6.025, 5.939, 7.103], [-2.066, 10.028, 7.107], [-2.003, 1.978, 7.121], [2.04, 6.034, 7.103], [-5.909, 8.01, 8.511], [-2.058, 4.027, 8.533], [-5.944, 3.99, 8.755], [-1.98, 8.063, 8.695], [1.993, 7.937, 8.706], [-3.92, 5.973, 9.569], [-4.037, 8.949, 10.038], [-0.019, 9.955, 9.789], [-3.977, 11.569, 10.086], [0.13, 6.891, 10.31], [0.105, 4.431, 9.826], [-1.239, 2.569, 10.762], [1.544, 9.309, 13.036], [-7.688, 4.886, 12.38], [-4.387, 7.297, 12.197], [-1.196, 9.791, 12.458], [1.271, 6.509, 12.686], [-4.001, 10.12, 12.898], [0.769, 3.725, 12.791], [-1.547, 6.981, 12.848], [-2.101, 4.192, 12.604], [-4.876, 4.527, 12.948], [-4.426, 7.33, 15.31], [-7.642, 4.914, 15.366], [-1.229, 9.739, 15.388], [1.186, 6.514, 15.464], [-2.019, 4.126, 15.42], [-1.63, 6.937, 15.917], [-4.021, 10.121, 15.945], [0.79, 3.698, 15.912], [-4.84, 4.539, 15.932], [1.584, 9.339, 16.007], [-3.214, 5.756, 17.784], [-5.608, 8.934, 17.804], [-0.001, 8.159, 17.828], [-2.406, 11.36, 17.798], [-0.8, 2.528, 17.805], [-2.806, 8.549, 18.406], [2.812, 7.739, 18.424], [-3.612, 2.948, 18.427], [-6.014, 6.139, 18.412], [-0.403, 5.337, 18.413], [-3.196, 5.749, 20.807], [-5.607, 8.947, 20.81], [0.007, 8.156, 20.818], [-2.393, 11.366, 20.822], [-0.784, 2.536, 20.821], [-2.801, 8.551, 21.405], [2.807, 7.746, 21.404], [-3.596, 2.946, 21.431], [-6.001, 6.152, 21.468], [-0.389, 5.343, 21.433]]}, "structure_relaxed_in_r2scan": {"lattice_angstrom": [[4.01, 8.019, 0.0], [-8.019, 4.01, 0.0], [-4.763, 1.416, 39.375]], "species": ["Ge", "Ge", "Ge", "Ge", "Ge", "Y", "Y", "Y", "Y", "Y", "Y", "Y", "Y", "Y", "Y", "As", "As", "As", "As", "As", "Ga", "Y", "Ga", "Ga", "Ga", "Ga", "Y", "As", "As", "As", "As", "As", "Ga", "Ga", "Ga", "Ga", "Ga", "As", "As", "As", "As", "As", "Ga", "Ga", "Ga", "Ga", "Ga", "As", "As", "As", "As", "As", "Ga", "Ga", "Ga", "Ga", "Ga", "As", "As", "As", "As", "As", "Ga", "Ga", "Ga", "Ga", "Ga", "As", "As", "As", "As", "As", "Ga", "Ga", "Ga", "Ga", "Ga", "As", "As", "As", "As", "As", "Ga", "Ga", "Ga", "Ga", "Ga", "As", "As", "As", "As", "As", "Y", "Ga", "Y", "Ga", "Ga", "Ga", "Ga", "Y", "As", "As", "As", "As", "Y", "Y", "Y", "As", "Y", "Y", "Y", "Y", "Y", "Y", "Ge", "Ge", "Ge", "Ge", "Ge", "Ge", "Ge", "Ge", "Ge", "Ge", "Y", "Y", "Y", "Y", "Y", "Y", "Y", "Y", "Y", "Y", "Ge", "Ge", "Ge", "Ge", "Ge"], "cartesian_positions_angstrom": [[-5.342, 6.726, -16.133], [-2.152, 9.131, -16.074], [-0.537, 0.29, -16.071], [0.261, 5.908, -16.056], [-2.942, 3.522, -16.051], [0.674, 8.733, -15.581], [-4.95, 9.534, -15.535], [-5.733, 3.925, -15.559], [-0.142, 3.116, -15.543], [-2.522, 6.318, -15.504], [-5.418, 6.692, -13.192], [3.435, 8.266, -13.114], [-2.097, 9.17, -13.062], [-2.951, 3.484, -12.858], [0.207, 5.883, -12.852], [0.665, 8.651, -12.779], [-4.972, 9.492, -12.612], [-5.747, 3.927, -12.635], [-0.148, 3.05, -12.662], [-2.593, 6.412, -12.496], [-5.076, 5.423, -10.48], [-4.01, 8.14, -10.327], [-3.009, 1.856, -10.329], [-1.56, 9.871, -10.14], [1.122, 6.015, -10.032], [-2.526, 5.688, -9.796], [0.063, 2.308, -9.913], [1.993, 8.042, -8.772], [-6.004, 3.895, -8.687], [-1.932, 3.805, -8.43], [-1.981, 7.84, -8.435], [1.903, 4.088, -8.449], [-4.029, 12.03, -7.217], [0.105, 8.042, -7.136], [-4.06, 3.976, -7.139], [-4.029, 7.992, -7.023], [-0.036, 4.097, -6.925], [-4.015, 2.003, -5.684], [-4.024, 5.969, -5.669], [-4.013, 10.056, -5.699], [0.007, 1.98, -5.682], [0.015, 6.105, -5.614], [2.005, 6.015, -4.253], [-2.005, 2.005, -4.253], [-2.005, 6.015, -4.253], [-2.005, 10.024, -4.253], [-6.015, 6.015, -4.253], [2.005, 8.019, -2.835], [-2.005, 4.01, -2.835], [-2.005, 8.019, -2.835], [-6.015, 4.01, -2.835], [2.005, 4.01, -2.835], [-4.01, 8.019, -1.418], [4.01, 8.019, -1.418], [0.0, 4.01, -1.418], [0.0, 8.019, -1.418], [-4.01, 4.01, -1.418], [-4.01, 10.024, 0.0], [0.0, 2.005, 0.0], [0.0, 6.015, 0.0], [-4.01, 2.005, 0.0], [-4.01, 6.015, 0.0], [-2.005, 6.015, 1.418], [-2.005, 10.024, 1.418], [-6.015, 6.015, 1.418], [2.005, 6.015, 1.418], [-2.005, 2.005, 1.418], [-2.005, 8.019, 2.835], [-6.015, 4.01, 2.835], [2.005, 4.01, 2.835], [2.005, 8.019, 2.835], [-2.005, 4.01, 2.835], [0.0, 4.01, 4.253], [0.0, 8.019, 4.253], [-4.01, 4.01, 4.253], [-4.01, 8.019, 4.253], [0.0, 0.0, 4.253], [-0.017, 6.019, 5.667], [-4.033, 1.988, 5.683], [-4.061, 6.002, 5.642], [-4.056, 10.054, 5.642], [0.045, 1.968, 5.714], [-2.06, 6.015, 7.006], [-5.97, 5.915, 7.196], [-2.086, 10.137, 7.064], [-1.989, 1.834, 7.068], [1.978, 6.029, 7.091], [-5.882, 8.025, 8.45], [-2.051, 3.892, 8.412], [-5.897, 3.971, 8.75], [-2.055, 8.109, 8.485], [1.92, 7.884, 8.729], [-2.733, 5.919, 10.152], [-4.071, 8.828, 9.987], [-0.068, 9.87, 9.814], [-3.976, 11.495, 10.035], [0.083, 6.707, 10.486], [0.116, 4.285, 9.712], [-1.151, 2.447, 10.728], [1.618, 9.408, 13.096], [-7.625, 4.97, 12.388], [-4.305, 7.362, 12.19], [-1.11, 9.889, 12.49], [1.327, 6.584, 12.662], [-3.932, 10.18, 12.846], [0.817, 3.795, 12.783], [-1.464, 7.126, 13.074], [-2.042, 4.301, 12.557], [-4.844, 4.618, 13.003], [-4.399, 7.42, 15.336], [-7.591, 4.998, 15.38], [-1.187, 9.84, 15.429], [1.223, 6.592, 15.465], [-1.983, 4.21, 15.422], [-1.597, 7.024, 15.996], [-3.989, 10.205, 15.916], [0.82, 3.784, 15.913], [-4.795, 4.631, 15.968], [1.626, 9.419, 16.026], [-3.197, 5.81, 17.807], [-5.605, 9.002, 17.812], [0.001, 8.207, 17.859], [-2.392, 11.427, 17.84], [-0.8, 2.582, 17.823], [-2.81, 8.617, 18.424], [2.822, 7.799, 18.436], [-3.603, 3.001, 18.437], [-6.0, 6.21, 18.422], [-0.393, 5.393, 18.439], [-3.214, 5.799, 20.809], [-5.625, 8.994, 20.82], [-0.011, 8.2, 20.836], [-2.409, 11.402, 20.828], [-0.804, 2.576, 20.814], [-2.801, 8.602, 21.402], [2.802, 7.803, 21.401], [-3.593, 3.006, 21.385], [-6.013, 6.203, 21.417], [-0.406, 5.385, 21.431]]}}], "notes_on_the_results": {"notes": ["in cells 1 and 2 the two interfaces together are rich in the semiconductor's anions, as the search could choose among a face's endings and add atoms; a real contact with fewer to draw on could have another barrier", "the chemical potentials given are in the middle of the range that the two crystals allow; the search could add or remove atoms at those, as if from a reservoir, and the interface energy includes what that gained; had the two crystals been their only source, with pure elements left over, the same cells would give about 0.5 J/m², or less if those elements reacted in turn", "at electron barriers under 0.23 eV the Fermi level is inside r²SCAN's own conduction band, whose electrons may hold the barrier up", "in all of its cells the two crystals have mixed, so the interface isn't abrupt: the barrier there is that of the mixed layer found, and not of the contact's own crystal and face, and the interface energy includes the heat of that reaction, as far as this thin cell and short search let it go", "the calculated gap is 0.2 to 0.4 eV narrower than the measured one"]}, "run_times": ["structure search with the learned potential PET-MAD, 6 runs (102 to 160 atoms): 383 to 687 s each on 16 vCPUs (AMD EPYC, Intel Xeon).", "r²SCAN relaxation in our DFT code, 2 runs (111 to 139 atoms): 170 to 418 s each on 16 vCPUs (AMD EPYC).", "r²SCAN single point in our DFT code (111 atoms): 996 s on 16 vCPUs (Intel Xeon).", "r²SCAN single point in our DFT code (139 atoms): 147 s on 60 vCPUs (AMD EPYC)."]}